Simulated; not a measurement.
{"formula": "AgCuCdGeSe4", "space_group": "I-4", "property": "surface energy and band edges", "of": {"face": "(1 0 3)", "terminations": ["half a plane of Ag, with Se at 0.25 Å beneath it as cut", "half a plane of Ag, with Se at 0.38 Å beneath it as cut"]}, "method": {"name": "r²SCAN+rVV10 on a slab", "program": "dft"}, "notes": ["The cut leaves half of one plane on each side, and a face that ends in a whole plane can have very different values.", "The cut breaks 3.3 Ag–Se (2.61 Å), 3.3 Cu–Se (2.39 Å), 1.6 Cd–Se (2.67 Å) and 1.6 Ge–Se (2.39 Å) bonds per nm², for the two new faces together.", "The slab's two sides differ, so its energy and stress are their means, and any pair of numbers is in the order of the terminations.", "The slab is bare and stoichiometric. A learned potential (PET-OMat) chose its cut.", "The remaining notes are on the crystal's structure and ground state.", "r²SCAN+rVV10 puts Cu's and Ag's filled d levels too high, so such a compound's gap is typically 0.6 to 1.1 eV too narrow, and can close."], "caution": "Some of these results are doubtful; see the notes after them.", "structure": {"cell": {"a": 5.863, "c": 11.303}, "sites": [["Ag", "2a", 0, 0, 0], ["Cu", "2b", 0, 0, 0.5], ["Cd", "2c", 0, 0.5, 0.25], ["Ge", "2d", 0, 0.5, 0.75], ["Se", "8g", 0.2134, 0.2544, 0.6222]], "relaxed_in": "r²SCAN+rVV10", "starting_structure": "a calculated one from the Open Quantum Materials Database", "slab": {"atoms": 96, "thickness_A": 19.0, "surface_cell": {"a": 10.86, "b": 11.73, "gamma": 74.3}}}, "values": {"mean_surface_energy_J_per_m2": null, "ionisation_energy_eV": null, "electron_affinity_eV": null}, "ground_state": {"method": "r²SCAN+rVV10", "program": "dft", "energy_above_hull_meV_per_atom": 13, "magnetic_order": "none"}, "notes_on_the_results": {"notes": ["As cut, the slab seems to have an electric field inside, from a polar cut or from charge that passes between its sides, and it wasn't relaxed. Another termination of this face needn't have one. Such a field tilts a slab's levels, and makes its energy depend on its thickness. So its figures are unreliable, and none is given as a value."], "on_the_method": {"known_error": "None applies, since it gives no value."}}, "run_times": {"this_property": ["The learned potential PET-OMat, first guess at the structure, which DFT may not use (8 atoms): 8 s on 4 vCPUs (Intel Xeon).", "The learned potential PET-OMat, screening and relaxations of candidate slabs, 3 runs (at most 128 atoms): from 56 s (1 face) to 5.0 min (14 faces) on 16 vCPUs (AMD EPYC), summing to 7.3 min.", "r²SCAN+rVV10 single point, 20 runs: from 20 s (32 atoms, 6 k-points, cell with vacuum) to 7.5 min (64 atoms, 15 k-points, cell with vacuum) on 16 vCPUs, summing to 41 min.", "r²SCAN+rVV10 single point (8 atoms, 165 k-points): 44 s on 4 vCPUs (AMD EPYC).", "r²SCAN+rVV10 relaxation in a fixed cell, 6 runs (cell with vacuum): from 68 s (48 atoms, 8 k-points, 6 steps) to 4.4 min (64 atoms, 12 k-points, 8 steps) on 16 vCPUs (AMD EPYC), summing to 14 min.", "r²SCAN+rVV10 single point with band energies, 3 runs (cell with vacuum): from 2.4 min (48 atoms, 15 k-points, bands at 22 k-points) to 4.5 min (64 atoms, 15 k-points, bands at 22 k-points) on 16 vCPUs (AMD EPYC), summing to 10 min.", "r²SCAN+rVV10 single point with band energies, 2 runs (8 atoms, bands at 1 k-point): 13 s (75 k-points) and 16 s (5×5×5 k-mesh) on 4 vCPUs (AMD EPYC).", "HSE06 single point with band energies, 2 runs (8 atoms, 75 k-points): 29 s (bands at 1 k-point) and 42 s (bands at 3 k-points) on 16 vCPUs (AMD EPYC).", "HSE06 single point, 2 runs: 45 s (8 atoms, 75 k-points) and 23 min (32 atoms, 6 k-points, cell with vacuum) on 16 vCPUs (AMD EPYC).", "HSE06 single point, 2 runs (48 atoms, 6 k-points, cell with vacuum): 38 min each on 32 vCPUs (AMD EPYC).", "Together these used 67 vCPU-hours.", "These runs were for 4 cuts of its faces together."]}}